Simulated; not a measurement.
{"series": "Ru in place of Pt at the dislocations of Pt", "what_changes": "the dislocation", "about": "These values are gathered from the members' own records, and the series may have further members that aren't given here. A pair of members is compared in the methods that have both. The methods disagree on it if two put it in opposite orders, each by more than any stated margin, and it's otherwise too close to tell if one is within that margin. Signs are counted likewise. A percentage is null where the mean size is within the margin. Agreement between methods doesn't show that they're right.", "quantities": [{"quantity": "the binding energy at the best place found, in eV (positive for attraction)", "methods_and_checks": ["Plane-wave PAW DFT, on periodic arrays of dislocations 1 to 4 nm apart. PBEsol relaxed the structures, or RPBE those of Fe, Co and Ni, and the other methods are single points. This kind of calculation narrowly missed its check against measurements. r²SCAN gave 9 of 13 bindings within a factor of 1.5 (median error 18%), while H in Al, N in Fe, O in Ta and Ag in Al were 36 to 70% too weak. Differences between like cases had 13 of 16 signs right, but a median error of 53%, where 50% was allowed. That covers only the hosts Al, Fe, Ni, Cu, Ag, Ta and W."], "members": [{"member": "1/2⟨110⟩ edge dislocation", "note": "Its record lists doubts.", "PBEsol": -0.07, "r²SCAN": -0.1, "RPBE": -0.05}, {"member": "1/2⟨110⟩ 60° dislocation", "note": "Its record lists doubts.", "PBEsol": 0.01, "r²SCAN": -0.01, "RPBE": 0.01}], "agreement": {"margin": 0.03, "all methods": {"on_each_member's_sign": {"agree": 1, "disagree": 0, "too_close_to_tell": 1}, "on_each_pair's_order": {"agree": 1, "disagree": 0}}, "r²SCAN against PBEsol": {"on_each_member's_sign": {"agree": 1, "disagree": 0, "too_close_to_tell": 1}, "on_each_pair's_order": {"agree": 1, "disagree": 0}, "mean_difference": -0.025, "mean_absolute_difference_as_percent_of_the_mean_size": 62.5, "mean_absolute_difference_in_changes_between_members_as_percent_of_their_mean_size": 12.5}, "RPBE against PBEsol": {"on_each_member's_sign": {"agree": 1, "disagree": 0, "too_close_to_tell": 1}, "on_each_pair's_order": {"agree": 1, "disagree": 0}, "mean_difference": 0.01, "mean_absolute_difference_as_percent_of_the_mean_size": 25.0, "mean_absolute_difference_in_changes_between_members_as_percent_of_their_mean_size": 25.0}}}]}